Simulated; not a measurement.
{"formula": "Rb2AmTe3O12", "space_group": "R-3m", "property": "band gap", "method": {"name": "HSE06, without phonons or spin–orbit coupling", "program": "our DFT code", "known_error": "We have no test on such magnets, and in our tests on four magnetic dioxides of actinides HSE06 missed the measured gap by 0.3 eV on average."}, "notes": ["Whether the gap is direct is judged in the zone of the magnetic cell, which is twice as large as the crystal's primitive cell and folds its bands.", "With americium this gap may depend on the code: in our one test, of its diiodide, VASP's was 0.4 eV narrower than our DFT code's.", "Spin–orbit coupling, which is left out, splits a partly filled f shell, and may change this gap markedly.", "The remaining notes are on the crystal's structure and ground state.", "Nearly all the compounds of Am from which the hull is built are copies of like elements' compounds, so a missing competing phase is likelier than usual.", "A partly filled 5f shell has several states in r²SCAN, and a calculation can end in one that is up to 0.1 eV per atom above the lowest, with another gap and another ranking of the magnetic orders. In our tests against measurement, r²SCAN bound trivalent americium too weakly, by about 0.8 eV for each Am atom, and tetravalent by 0.4. So it can make americium divalent where it really isn't.", "r²SCAN puts the filled 5f levels of americium too high and the empty ones too low, so the real gap may be much wider than r²SCAN's, as it was by 1.5 to 2 eV in our tests of three dioxides.", "r²SCAN can choose the wrong magnetic order, or give one to a crystal that really has none."], "caution": "The crystal's structure or ground state is in some doubt; see the notes after the results.", "values": {"band_gap_eV": 3.2, "gap_type": "indirect, but nearly direct", "least_direct_gap_eV": 3.22, "band_gap_with_spin_orbit_eV": null}, "structure": {"cell": {"a": 7.255, "c": 19.089}, "sites": [["Rb", "6c", 0, 0, 0.3846], ["Am", "3a", 0, 0, 0], ["Te", "9d", 0.5, 0, 0.5], ["O", "18h", 0.1318, 0.8682, 0.1848], ["O", "18h", 0.1378, 0.8622, 0.93]], "relaxed_in": "r²SCAN", "starting_structure": "a guess, made by putting other elements into another crystal's structure, with its cell estimated from like compounds, by learned potentials and a fit to DFT's volumes"}, "ground_state": {"method": "r²SCAN", "program": "our DFT code", "energy_above_hull_meV_per_atom": 0, "band_gap_eV": 1.23, "band_gap_with_spin_orbit_eV": 0.67, "magnetic_order": "antiferromagnetic"}, "notes_on_the_results": {"notes": ["HSE06 with spin–orbit coupling isn't set up here for magnets. The change that the coupling makes in r²SCAN would leave a gap of 2.64 eV, but what it does to this partly filled shell there needn't hold in HSE06.", "The remaining notes are on the crystal's structure and ground state.", "The ground state's moments on americium are the spins alone, without the orbital moments that spin–orbit coupling brings. The real moments on americium, and their order, may be quite different, or they may vanish.", "The ground state's band edges weren't searched for again with spin–orbit coupling, so its gap with that may be too wide."]}, "run_times": {"this_property": ["Our DFT code, HSE06 single point with band energies, 2 runs (36 atoms, 18 k-points, bands at 7 k-points, spin-polarised): 10 to 14 min each on 32 vCPUs (Intel Xeon).", "Our DFT code, PBEsol+U single point, 2 runs (36 atoms, 4 k-points, spin-polarised): 37 to 46 s each on 4 vCPUs (Intel Xeon).", "Our DFT code, PBEsol+U search for the lowest filling of the orbitals (36 atoms, 4 k-points, spin-polarised, light settings): 2.8 min on 4 vCPUs (Intel Xeon).", "Together these used 13 vCPU-hours."]}}